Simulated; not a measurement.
{"title": "GaCl₃(g) → GaCl₂* + Cl*, at two bonded surface atoms (bare Ga and bare N) on GaN(11-20)", "sort": "dissociative adsorption", "process": "epitaxy on GaN from the vapour, or its doping, pretreatment or contamination", "equation": "GaCl₃(g) → GaCl₂* + Cl*", "surface": "GaN(11-20): the unreconstructed a-plane. It is clean. The site is two bonded surface atoms (Ga and N), which are bare. In the equation, * marks a group on the surface.", "molecules": ["gallium trichloride"], "series": [{"series": "dissociative adsorption, as the reaction changes (crystal: GaN; face: (11-20); cover of the other sites: none; at two bonded surface atoms (bare Ga and bare N))", "what_changes": "the reaction", "here": "GaCl₃(g) → GaCl₂* + Cl*"}, {"series": "dissociative adsorption, as the face changes (reaction: GaCl₃(g) → GaCl₂* + Cl*; crystal: GaN; cover of the other sites: none)", "what_changes": "the face", "here": "(11-20), at two bonded surface atoms (bare Ga and bare N)"}, {"series": "dissociative adsorption, as the crystal changes (reaction: GaCl₃(g) → GaCl₂* + Cl*; face: (11-20); cover of the other sites: none; site: two bonded surface atoms)", "what_changes": "the crystal", "here": "GaN, at two bonded surface atoms (bare Ga and bare N)"}], "method": {"slab": "The slab has 5 atomic layers, and was built at the bulk's r²SCAN+rVV10 lattice constants. Its lowest layer is held, as is the underside's ending of H. The top's reconstruction and cover were chosen, and weren't tested against others. For this record DFT relaxed all but the 32 held atoms of the slab's 96 (Ga₄₀N₄₀H₁₆), in a periodic cell of 11.01 by 10.35 Å at 90° (1.14 nm²) that is 22.5 Å high.", "dft": "Plane-wave PAW DFT in our DFT code, with a cutoff of 510 eV (around which the plane waves fade out), a 2×2 mesh of k-points shifted from Γ by 0.5 and 0.5 of a step, Gaussian smearing of 0.02 eV and a dipole correction. Each gas is one molecule in a box, at the same cutoff. Structures were converged on r²SCAN+rVV10's own forces, to 0.03 eV/Å unless a doubt says otherwise, by our optimiser, in which a learned potential only chooses the next point. Each energy is then a single point with a search for lower electronic states, magnetic ones included. The values in HSE06-D3(BJ), rev-vdW-DF2 and RPBE are such single points on r²SCAN+rVV10's structures, and not those methods' own minima or saddles. RPBE has no dispersion term, so can put a state that dispersion binds, as it does a large adsorbed molecule, far too high.", "search": "Paths were searched with the potential PET-MAD (PET-MAD-S 1.6, learned from r²SCAN without spin), with D3(BJ) added. From 2 choices of reacting atoms it relaxed 137 poses with the bonds half made, tried to climb from 18 of them to saddles, and drove the bonds from 26 other starts, and found 25 paths, repeats included. The choices were of these sorts: GaCl₂ goes to the Ga atom and Cl to the N atom; GaCl₂ goes to the N atom and Cl to the Ga atom. 3 of the lowest paths were then tried in DFT. The record gives one that runs downhill from the gas if there is one, and otherwise the lowest, preferring those without side reactions. Each saddle has a negative curvature in DFT, and was followed down on both sides. A lower path, or another reaction altogether, may exist. Any barrier between the gas and the path's start wasn't searched for in DFT.", "zero_point_terms": "They are harmonic, from the vibrations of 10 atoms at and around the reacting bonds, with all the others held. Each is for r²SCAN+rVV10's own states, and needn't suit a method whose value is between others.", "warnings": "The optimiser's points go through the program's interface for dynamics, which can warn of a trajectory's energy whenever the search jumps to an unrelated structure. A real change of electronic state at a given structure shows against its single point, and is then listed as a doubt."}, "known_errors": ["This sort of step missed our check against measurements. Against 3 measured activation energies of hydrides' and HCl's sticking on Si(001) and Ge(001), with zero-point terms added and the lowest of our mechanisms for each, r²SCAN+rVV10 was off by 0.33 eV on average (98% of their mean size), and too low in each. On the same structures the error was 0.26 eV (77%) in HSE06-D3(BJ), 0.21 eV (62%) in rev-vdW-DF2, 0.19 eV (57%) in RPBE. An apparent activation energy of sticking is only a rough measure of the saddle's energy from the gas.", "In 94 random steps of this kind, a second search with two to four times the tries found a path more than 0.1 eV lower, or one with no barrier, in 6, where barriers averaged 1.0 eV. Six slower ones hadn't ended, and neither search can find a mechanism that wasn't among its routes.", "On our structures, mostly of non-metals, VASP's single points repeated 133 of r²SCAN+rVV10's barriers to 0.008 eV on average (1% of their mean size), and 159 reaction energies to 0.012 eV (1%). A finer k-mesh moved such values by under 0.01 eV on average (under 1%), and by 0.17 eV at most.", "Energies are electronic ones, extrapolated to no smearing, with no zero-point, thermal or entropy terms and no spin–orbit coupling. They hold for this slab and coverage, and the slab's size wasn't varied for this case."], "doubts": ["Some of these results are doubtful; see the notes after them."], "reacting_bonds": {"site_and_mechanism": "GaCl₂ goes to the Ga atom and Cl to the N atom", "bonds_to_break": ["Ga97–Cl98"]}, "outcome": "One saddle was found on the path.", "values": [{"quantity": "barrier"}, {"quantity": "saddle's energy from the gas"}, {"quantity": "reverse barrier, with further reactions"}, {"quantity": "adsorption energy", "definition": "The energy of the path's start less that of the reactants apart. It's negative where the gas binds, before it reacts. Only places near the reacting sites were searched.", "eV": {"r²SCAN+rVV10": -3.21, "HSE06-D3(BJ)": -3.37, "rev-vdW-DF2": -2.76, "RPBE": -1.58}, "agreement": "The slab's 3 methods with dispersion agree on the sign, and span 0.61 eV, or 19% of r²SCAN+rVV10's value. RPBE, without dispersion, has the same sign as r²SCAN+rVV10.", "zero_point_term_to_add_eV": {"r²SCAN+rVV10": 0.04}}, {"quantity": "reaction energy, with further reactions", "definition": "The energy of the path's end less that of the reactants apart. It's negative where the step releases energy. The product is the minimum in which this path ends, and may not be the lowest. It isn't that of the equation as written, since other bonds have changed too (in the path's end, Ga2–Cl100, N12–Ga97 and Ga14–Cl99 formed, and Ga97–Cl99 and Ga97–Cl100 parted).", "eV": null, "withheld_because": ["The path's end isn't the equation's product, since Ga97–Ga10 parted again as it relaxed."]}, {"quantity": "reaction energy to the lowest product found", "definition": "The same equation's energy, to the lowest product of a separate search over sites and conformers, which was built by rule and relaxed by DFT. No path to that product was calculated. This case's series take this value. Its route or site, before it relaxed: GaCl₂ goes to the N atom and Cl to the Ga atom. In it N7 is bonded to Ga5, Ga25, Ga97 and Ga10; Ga10 is bonded to N12, N24, Cl98 and N7; Ga97 is bonded to N7, N3, Cl100 and Cl99; Cl98 is bonded to Ga10. It's also held by Ga5–Cl99 and Ga9–Cl100.", "eV": {"r²SCAN+rVV10": -1.84, "HSE06-D3(BJ)": -2.0, "rev-vdW-DF2": -1.49, "RPBE": -0.25}, "agreement": "The slab's 3 methods with dispersion agree on the sign, and span 0.51 eV, or 28% of r²SCAN+rVV10's value. RPBE, without dispersion, has the same sign as r²SCAN+rVV10."}], "states": {"about": "All of these are r²SCAN+rVV10's, unless a key names another method. An atom's number is its place in the cell, and a bonded neighbour is any atom within about 1.3 times the sum of the covalent radii, which at a saddle can be a mere contact. Energies count from the surface before the step, with any arriving gas far away. An imaginary wavenumber is from DFT's curvature along a direction that the optimiser's model gave, so its size is a lower limit. Atoms' moments are Hirshfeld's. A slab's gap and edges are those of the whole thin slab at its k-points, surface states and underside included, so they aren't the material's own. Those points omit Γ, so they can overstate even the slab's gap, and serve only to compare states. Where a molecule has no bound empty level, its LUMO is a state of its box. The dipole is the whole cell's, and is positive where its positive end is on top.", "in_order": [{"state": "the surface before the step", "is": "a minimum", "bonded_neighbours_Å": {"N7": "Ga5 1.83, Ga10 1.85, Ga25 1.92", "Ga10": "N12 1.83, N7 1.85, N24 1.92"}, "bader_charges_e": {"N7": -1.58, "Ga10": 1.56}, "gap_eV": {"r²SCAN+rVV10": 3.13, "HSE06-D3(BJ)": 3.98}, "band_edges_from_the_vacuum_eV": {"r²SCAN+rVV10": {"highest_filled": -6.19, "lowest_empty": -3.05}, "HSE06-D3(BJ)": {"highest_filled": -6.61, "lowest_empty": -2.63}}, "dipole_e_Å": 0.05}, {"state": "the arriving gas", "is": "a molecule of GaCl₃", "lengths_Å": {"Ga97–Cl98": 2.1}, "bonded_neighbours_Å": {"Ga97": "Cl98 2.10, Cl99 2.10, Cl100 2.10", "Cl98": "Ga97 2.10"}, "bader_charges_e": {"Ga97": 1.61, "Cl98": -0.54}, "homo_lumo_gap_eV": {"r²SCAN+rVV10": 5.66, "HSE06-D3(BJ)": 6.6}}, {"state": "the path's start", "is": "a minimum", "energy_eV": -3.21, "lengths_Å": {"Ga97–Ga10": 3.18, "Cl98–N7": 4.13, "Ga97–Cl98": 2.14}, "bonded_neighbours_Å": {"N7": "Ga10 1.83, Ga5 1.85, Ga25 1.92", "Ga10": "N7 1.83, N24 1.89, N12 1.91", "Ga97": "N12 1.91, Cl98 2.14, Cl99 2.22, Cl100 2.24", "Cl98": "Ga97 2.14"}, "bader_charges_e": {"N7": -1.56, "Ga10": 1.58, "Ga97": 1.66, "Cl98": -0.59, "sum over the atoms from the gas": -0.09}, "gap_eV": {"r²SCAN+rVV10": 2.88, "HSE06-D3(BJ)": 3.77}, "dipole_e_Å": -0.21, "other_bonds_since_the_reactants": "Ga2–Cl100, N12–Ga97 and Ga14–Cl99 formed"}, {"state": "the saddle", "is": "a saddle", "energy_eV": 0.19, "lengths_Å": {"Ga97–Ga10": 3.24, "Cl98–N7": 2.06, "Ga97–Cl98": 3.42}, "angles_deg": {"Cl98–Ga97–Ga10": 53, "Ga97–Cl98–N7": 100}, "imaginary_wavenumber_per_cm": 274, "bonded_neighbours_Å": {"N7": "Ga10 1.90, Ga5 1.93, Ga25 1.99, Cl98 2.06", "Ga10": "N24 1.85, N12 1.86, N7 1.90", "Ga97": "N12 2.09, Cl99 2.45, Cl100 2.45", "Cl98": "N7 2.06, Ga13 2.74"}, "bader_charges_e": {"N7": -1.25, "Ga10": 1.59, "Ga97": 0.97, "Cl98": -0.34, "sum over the atoms from the gas": -0.57}, "moments_muB": {"cell": 0.0, "Ga97": -0.41, "N7": 0.33, "Cl98": 0.27}, "gap_eV": {"r²SCAN+rVV10": 0.28, "HSE06-D3(BJ)": 0.61}, "dipole_e_Å": -0.1, "other_bonds_since_the_reactants": "Ga2–Cl100, N12–Ga97, Ga13–Cl98 and Ga14–Cl99 formed"}, {"state": "the path's end", "is": "a minimum", "lengths_Å": {"Ga97–Ga10": 3.25, "Cl98–N7": 1.76, "Ga97–Cl98": 3.93}, "bonded_neighbours_Å": {"N7": "Cl98 1.76, Ga10 1.94, Ga5 1.96, Ga25 2.04", "Ga10": "N12 1.84, N24 1.86, N7 1.94", "Ga97": "N12 2.25, Cl99 2.55, Cl100 2.58", "Cl98": "N7 1.76"}, "bader_charges_e": {"N7": -1.15, "Ga10": 1.58, "Ga97": 0.66, "Cl98": -0.03, "sum over the atoms from the gas": -0.64}, "gap_eV": {"r²SCAN+rVV10": 2.0, "HSE06-D3(BJ)": 2.74}, "dipole_e_Å": -0.28, "other_bonds_since_the_reactants": "Ga2–Cl100, N12–Ga97 and Ga14–Cl99 formed, and Ga97–Cl99 and Ga97–Cl100 parted"}]}, "structures": {"about": "Positions in Å of the reacting groups and the atoms that hold them, with the vacuum along +z. The slab is periodic in its plane, so two bonded atoms may be printed a cell apart. The minima and saddles are r²SCAN+rVV10's.", "the path's start": "Ga2 6.30 10.49 13.60; Ga5 4.75 2.72 13.43; N7 4.55 4.55 13.64; Ga10 6.23 5.24 13.44; N12 6.42 7.13 13.69; Ga13 4.68 7.94 13.42; Ga14 10.24 7.87 13.60; N24 7.34 4.57 12.07; Ga25 3.64 5.18 12.08; Ga97 7.10 7.58 15.41; Cl98 5.90 6.66 16.93; Cl99 9.22 6.97 15.62; Cl100 7.23 9.79 15.68", "the saddle": "Ga2 6.33 10.44 13.66; Ga5 4.73 2.63 13.44; N7 4.60 4.55 13.56; Ga10 6.34 5.31 13.39; N12 6.43 7.14 13.71; Ga13 4.65 7.87 13.51; Ga14 10.19 7.86 13.67; N24 7.35 4.54 12.04; Ga25 3.60 5.23 11.98; Ga97 6.83 7.49 15.73; Cl98 3.95 5.75 15.10; Cl99 9.22 6.99 15.59; Cl100 7.32 9.89 15.62", "the path's end": "Ga2 6.37 10.44 13.70; Ga5 4.75 2.57 13.41; N7 4.58 4.51 13.60; Ga10 6.33 5.33 13.42; N12 6.39 7.14 13.72; Ga13 4.69 7.95 13.44; Ga14 10.18 7.86 13.70; N24 7.32 4.54 12.06; Ga25 3.60 5.23 11.96; Ga97 6.77 7.35 15.93; Cl98 3.68 5.10 14.99; Cl99 9.27 6.99 15.60; Cl100 7.29 9.85 15.65"}, "notes_on_the_results": {"doubts": ["By the path's end, Ga2–Cl100, N12–Ga97 and Ga14–Cl99 formed, and Ga97–Cl99 and Ga97–Cl100 parted too. The equation doesn't show that, and the energies include it.", "Another proposed path, which might be lower, came to nothing in DFT. A fragment took another site first. ", "The single point of the saddle, whose energy is the one used, lies 0.17 eV below the run that made its structure, so the two are probably in different electronic states."]}, "run_times": ["relaxations with the learned potential PET-MAD and D3(BJ) (96 atoms): 20 s on 8 vCPUs (Intel Xeon).", "search for the step's paths with the learned potential PET-MAD and D3(BJ) (100 atoms): 4,032 s on 16 vCPUs (AMD EPYC).", "r²SCAN+rVV10 relaxation in our DFT code, with the learned potential PET-MAD choosing the steps, 8 runs (96 to 100 atoms): 38 to 71 s each on 16 vCPUs (AMD EPYC).", "r²SCAN+rVV10 single point in our DFT code, with a search for lower electronic states, 11 runs (96 to 100 atoms): 64 to 223 s each on 16 vCPUs (AMD EPYC, AMD EPYC 9755).", "r²SCAN+rVV10 relaxation of a molecule in our DFT code, with the learned potential PET-MAD choosing the steps (4 atoms): 15 s on 8 vCPUs (AMD EPYC).", "r²SCAN+rVV10 single point of a molecule in our DFT code, with a search for lower electronic states (4 atoms): 17 s on 8 vCPUs (AMD EPYC).", "r²SCAN+rVV10 search for saddles and their ends in our DFT code, with the learned potential PET-MAD choosing the steps, 2 runs (100 atoms): 4,225 to 21,473 s each on 16 vCPUs (AMD EPYC).", "search for the lowest product with the learned potential PET-MAD and D3(BJ) (100 atoms): 225 s on 16 vCPUs (Intel Xeon).", "rev-vdW-DF2 single point in our DFT code, with a search for lower electronic states, 2 runs (96 to 100 atoms): 85 to 102 s each on 16 vCPUs (AMD EPYC, AMD EPYC 9755).", "RPBE single point in our DFT code, with a search for lower electronic states, 2 runs (96 to 100 atoms): 80 to 90 s each on 16 vCPUs (AMD EPYC, AMD EPYC 9755).", "HSE06-D3(BJ) single point in our DFT code, with a search for lower electronic states (100 atoms): 19 s on one H100.", "ωB97M-V single point in our DFT code, with a search for lower electronic states (100 atoms): 41 s on one H100.", "rev-vdW-DF2 single point of a molecule in our DFT code, with a search for lower electronic states (4 atoms): 13 s on 8 vCPUs (AMD EPYC).", "RPBE single point of a molecule in our DFT code, with a search for lower electronic states (4 atoms): 8 s on 8 vCPUs (AMD EPYC).", "HSE06-D3(BJ) single point of a molecule in our DFT code, with a search for lower electronic states (4 atoms): 15 s on 8 vCPUs (AMD EPYC).", "HSE06-D3(BJ) single point in our DFT code, with a search for lower electronic states (96 atoms): 16 s on one H200.", "rev-vdW-DF2 single points on 3 structures in our DFT code, with a search for lower electronic states (100 atoms): 500 s on 16 vCPUs (Intel Xeon).", "RPBE single points on 3 structures in our DFT code, with a search for lower electronic states (100 atoms): 462 s on 16 vCPUs (AMD EPYC).", "HSE06-D3(BJ) single points on 3 structures in our DFT code, with a search for lower electronic states (100 atoms): 60 s on one H200.", "r²SCAN+rVV10 force constants by finite differences in our DFT code, 4 runs (96 to 100 atoms): 497 to 890 s each on 16 vCPUs (AMD EPYC).", "r²SCAN+rVV10 force constants by finite differences in our DFT code (4 atoms): 50 s on 8 vCPUs (AMD EPYC)."]}